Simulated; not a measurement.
{"material": "amorphous Zr₇₇Nb₂₃ oxide", "nominal_atomic_percent": {"Nb": 7.38, "O": 67.9, "Zr": 24.72}, "how_its_cells_were_made": "The learned potential PET-MAD-S 1.6 cooled 6 melts of about 102 atoms (starting temperature 3500 to 4100 K) at 77 to 91 K/ps, with its pressure corrected to DFT's, to 45% of their starting temperature, and then to 300 K in a few ps. VASP, in r²SCAN+rVV10 without spin, then relaxed each glass's atoms and volume at 0 K. Springs kept the hot anions from pairing. So fast a quench leaves more disorder than a real glass has, and the composition may really crystallise or unmix.", "cells": 6, "density": {"method": "The volume that VASP's r²SCAN+rVV10 gave after the learned potential's quench.", "known_error": "It was 4% from the measured density (root mean square) in 45 oxide glasses and dense films.", "g_per_cm3": 5.28}, "thermal_conductivity": {"method": "Calculated by the harmonic theory of Allen and Feldman, in r²SCAN+rVV10 without spin, by our plane-wave PAW DFT code. That relaxed each cell's atoms again at its volume, to 0.003 eV/Å, and found its force constants by perturbation theory, at 500 eV and Γ. They were interpolated to 4×4×4 wavevectors, with the long-ranged forces of the Born charges. A mode's diffusivity sums its couplings to the others by the heat flux, and we gave that sum's delta function a Gaussian's standard deviation of 1.1 to 1.2 meV, which is four spacings of the lower half of the modes. The modes have Bose–Einstein statistics, and the structure is frozen at every temperature. Anharmonicity, the long free paths of sound waves, any electrons' heat and a film's interfaces are left out.", "known_error": "It usually reads low, and it failed its check on films. For about 55 bulk oxide glasses at room temperature, it gave a median 0.8 of the measured value, and 0.65 to 1.1 for eight in ten. About a quarter of those were measured as diffusivities, which we multiplied by our own heat capacities. For 19 oxide and nitride films the median was 0.8 too, but that range was 0.5 to 1.6, and it predicted the changes between one laboratory's films no better than assuming none. In–Zn and In–Ga–Zn oxides read 0.45 to 0.75, and no oxide of Hf or Zr could be checked. Other temperatures are nearly unchecked, and the cold values can be much lower still, as Si₃N₄'s was at 100 K.", "numerical_tests": "In tests on three to fourteen oxide cells each, other k-points, a higher cutoff or HSE06 moved the value at 300 K by under 2%. Twice the atoms moved Al₂O₃'s by 2%, and SiO₂'s by −1 ± 8%. VASP's force constants, with our own sum, agreed within 3% in two cells.", "at_300_k_w_per_m_k": 1.01, "its_standard_error_over_the_cells": 0.01, "by_cell_at_300_k_w_per_m_k": {"1": 1.04, "2": 0.985, "3": 1.03, "4": 0.96, "5": 0.974, "6": 1.04}, "thermal_diffusivity_at_300_k_mm2_per_s": 0.408, "by_temperature_w_per_m_k": {"100 K": 0.483, "150 K": 0.685, "200 K": 0.83, "250 K": 0.933, "300 K": 1.01, "400 K": 1.1, "500 K": 1.15, "600 K": 1.18}}, "minimum_thermal_conductivity": {"method": "Cahill and Pohl's formula, for comparison, with the speeds of sound from Voigt's averages of VASP's r²SCAN+rVV10 elastic constants. For those a learned potential proposed how the ions follow a strain.", "known_error": "For about 75 oxides and nitrides, the value at 300 K was a median 1.0 times the measured one, and 0.7 to 1.6 for eight in ten. Such cells' Young's moduli average about a fifth under the measured ones, so the speeds are probably a tenth low.", "longitudinal_and_transverse_speeds_km_per_s": [5.73, 2.93], "at_300_k_w_per_m_k": 1.0, "at_high_temperature_w_per_m_k": 1.2}, "thermodynamics": {"method": "Our harmonic sums over the same r²SCAN+rVV10 modes of our DFT code, at constant volume.", "known_error": "They weren't checked against measurements. They leave out anharmonicity, expansion, the glass transition and the configurational entropy.", "heat_capacity_j_per_g_k": {"100 K": 0.18, "150 K": 0.284, "200 K": 0.364, "250 K": 0.423, "300 K": 0.466, "400 K": 0.521, "500 K": 0.552, "600 K": 0.571}, "vibrational_entropy_at_300_k_j_per_k_and_mole_of_atoms": 18.8, "zero_point_energy_mev_per_atom": 69.4}, "vibrations": {"method": "Our sums over the same harmonic r²SCAN+rVV10 modes and Allen–Feldman diffusivities of our DFT code, with the cells pooled. A participation ratio is 1 where all atoms share a mode's energy equally.", "known_error": "They weren't checked against measurements. In four cells of various glasses, VASP's wavenumbers agreed within about 5 cm⁻¹ (root mean square). So small a cell describes the lowest band poorly, and overstates a localised mode's participation ratio.", "columns": ["per cent of the modes", "their mean diffusivity in mm²/s", "per cent of the conductivity at 300 K", "their mean participation ratio at Γ", "per cent of the infrared intensity at Γ, by the Born charges of every cell"], "by_wavenumber_per_cm": {"0 to 50": [1.1, 1.236, 4.5, 0.27, 0.1], "50 to 100": [5.4, 0.659, 11.5, 0.33, 0.7], "100 to 150": [8.5, 0.522, 14.1, 0.33, 1.8], "150 to 200": [9.2, 0.473, 13.4, 0.38, 3.4], "200 to 250": [9.0, 0.426, 11.4, 0.43, 6.2], "250 to 300": [9.1, 0.376, 9.7, 0.44, 10.4], "300 to 350": [8.4, 0.33, 7.4, 0.44, 13.0], "350 to 400": [7.5, 0.311, 5.9, 0.41, 11.9], "400 to 450": [7.5, 0.311, 5.4, 0.39, 12.7], "450 to 500": [7.2, 0.295, 4.6, 0.36, 10.0], "500 to 550": [6.4, 0.283, 3.6, 0.32, 9.2], "550 to 600": [5.1, 0.297, 2.7, 0.29, 6.3], "600 to 650": [3.9, 0.293, 1.9, 0.28, 5.1], "650 to 700": [2.7, 0.318, 1.3, 0.27, 2.3], "700 to 750": [3.0, 0.355, 1.4, 0.27, 2.1], "750 to 800": [2.6, 0.297, 0.9, 0.2, 2.1], "800 to 850": [1.8, 0.215, 0.4, 0.12, 1.3], "850 to 900": [1.1, 0.134, 0.1, 0.09, 1.1], "900 to 950": [0.3, 0.069, 0.0, 0.05, 0.2], "950 to 1000": [0.1, 0.074, 0.0, 0.02, 0.1]}}, "dielectric_response": {"method": "Perturbation theory in r²SCAN+rVV10 by our DFT code, on a shifted 2×2×2 mesh, with the ions' part from the harmonic modes at Γ. One soft mode can dominate that part in a cell, so these are medians over every cell.", "known_error": "These weren't themselves checked against measurements. In 356 oxide cells both constants were a median 2% above those of a method in VASP, whose static constant erred by about 25% against measured oxides. That one was 1.6 to 1.8 times too high for five of nine films with much La or Zr, and only 0.4 to 0.6 of the four highest measured constants, those of Nb₂O₅, SrTa₂O₆, LaLuO₃ and a bismuth borate.", "electronic_dielectric_constant": 4.76, "static_dielectric_constant": 23.5, "mean_born_charges_e": {"Nb": 5.93, "O": -2.58, "Zr": 5.3}}, "run_times": ["r²SCAN+rVV10 relaxation, perturbation theory with a field and Allen–Feldman sums in our DFT code, 6 runs (96 to 103 atoms): 522 to 636 s each on 16 vCPUs (AMD EPYC)."]}